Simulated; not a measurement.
{"material": "amorphous SiO₂/largely crystalline HfO₂ with an oxide layer of 50% Pm and 50% Sm, at 10.9×10¹⁴ cations/cm²", "family": "thinner and thicker dipole layers between amorphous silica and largely crystalline hafnia", "design": {"dopant": "Pm", "codopant": "Sm", "share": 50, "cations": 12}, "added_cations_1e14_per_cm2": {"Pm": 5.44, "Sm": 5.44}, "method": "Learned potentials made this structure. NEP89 quenched the two films, and PET-MAD relaxed them, and then, with every mass set to 25 u, melted the middle of the stack at 5000 K, held it at 3200 K for 4.5 ps, cooled it to 1400 K in 9 ps and then to 100 K, and relaxed it. r²SCAN in our DFT code at 500 eV (PAW, Γ point, dipole correction) then relaxed it for up to 12 steps, towards 0.12 eV/Å. Atoms tagged 0 stayed where the potentials put them, and those tagged 2 moved as one body. The undoped stacks' and crystalline oxides' values were calculated beforehand in our DFT code, with the same PAW files. A threshold shift is the vacuum step of a blank, which is the same stack with a layer of HfO₂, less this stack's. The learned potential is poor for open 4f shells, so it melted La in place of Pm, and only the DFT relaxation tells the two apart. There Pm is trivalent, with its 4f electrons held in the core, so their levels are left out of the gap. The learned potential is poor for open 4f shells, so it melted Y in place of Sm, and only the DFT relaxation tells the two apart. There Sm is trivalent, with its 4f electrons held in the core, so their levels are left out of the gap. The blank's layer has as many cations as this one. What HSE06 adds to the blank is taken from a blank with eight. No cell was tested for whether bonds still join the silica to the hafnia.", "check_against_measurements": "At this dose the method failed its check. With La, Al and Y, mean shifts from the blank were 0.37 V off, where predicting no shift gives 0.29, though the three came out in the measured order. From the stack with no layer, which wasn't the check's zero, they were 0.20 V off. The measured values were interpolated or scaled from other doses, and the other elements and quantities are unchecked at this one. No measured shift was compared for Pm. No measured shift was compared for Sm.", "limits": "There is no silicon channel, gate metal or fixed charge, and the layer was put at the interface by hand. The potentials have no explicit long-range electrostatics. PET-MAD's energies favour large dipoles more than r²SCAN's do, so it probably exaggerates differences between layers. The slab's free faces can set its gap. The melt's height is fixed by an assumed volume for each oxide, which the added thickness mostly repeats.", "note": "This is one small glass. Its step scatters from glass to glass by 0.6 to 1.2 V, depending on the layer, so only the mean of many is a prediction. A state's shares are as our DFT code divides it among the atoms, and another division would give other shares.", "caution": "Some of these results are doubtful; see the notes after them.", "zero_of_the_shifts": "The blank only adds HfO₂ to HfO₂, which should shift nothing, yet its vacuum step lies 0.41 ± 0.05 V from that of the stack with no layer, for an unknown cause. So the zero of these shifts is unsure by about that much, and those from the blank were mostly more negative than the measured ones.", "threshold_shift_of_all_cells_V": {"mean": -0.766, "standard_error": 0.071, "cells": 128, "mean_from_the_stack_with_no_layer": -0.356}, "r2SCAN": {"vacuum_step_hafnia_less_silica_eV": -1.687, "slab_gap_eV": 3.489, "highest_filled_state_shares": {"O": 0.95, "Si": 0.0, "Hf": 0.01, "Sm": 0.02, "Pm": 0.03}, "lowest_empty_state_shares": {"O": 0.39, "Si": 0.0, "Hf": 0.61, "Sm": 0.0, "Pm": 0.0}, "threshold_shift_V": -0.068, "largest_force_left_eV_per_angstrom": 0.119, "dopants": {"Pm": {"effective_coordination_number": 4.99, "oxygen_bond_angstrom": 2.352, "share_of_its_oxygens_on_Si": 0.29, "share_of_its_oxygens_on_Hf": 0.42}, "Sm": {"effective_coordination_number": 5.41, "oxygen_bond_angstrom": 2.325, "share_of_its_oxygens_on_Si": 0.12, "share_of_its_oxygens_on_Hf": 0.6}}, "Si_O_Si_bridges": 44, "oxygens_on_one_Si": 9, "O_O_bonds": 0}, "structure_from_the_learned_potentials": {"cell_angstrom": [10.5, 10.5, 31.0], "elements": "O Si O Si O O O O O O Si O Si O O O O Si O Si O O O Si O O Si O O O O Si Si Si O O Si O Si O O O O O O O Si Si Si O Si O Si Si O Si O O O O Si O Si Si O O O O O O Si O O Hf O O Hf Hf Hf Hf O Hf O O Hf O Hf Hf Hf Hf O Hf O O O Hf O O Hf Hf O O O O O O O O O O O Hf Hf O O O O O Hf O Hf Hf O Hf Hf O O O Hf O O O O O O O Hf O O O O O O O O O Sm O O O Sm O O Sm O O O Pm Pm O O O Sm O Pm O Pm O Pm Sm O Sm O Pm", "tags": "011100111010010010100100011001100000111000110001110100000111101111111011211212222112122221111221122112222122121211212221211211122221121111121211111111111111111111111111111111", "positions_angstrom": [[3.092, 1.121, 7.733], [10.043, 8.453, 11.801], [5.514, 6.023, 9.511], [7.173, 8.394, 11.249], [2.183, 6.984, 5.941], [3.866, 6.94, 7.982], [1.739, 2.257, 9.7], [10.306, 7.763, 10.366], [3.205, 9.113, 12.043], [9.058, 6.115, 8.651], [2.093, 10.146, 11.365], [5.565, 9.463, 7.574], [1.804, 0.98, 8.698], [0.146, 5.159, 10.429], [3.583, 2.873, 5.919], [0.832, 9.074, 6.58], [6.684, 1.918, 10.031], [8.568, 6.41, 7.14], [2.006, 10.196, 9.74], [7.041, 9.083, 8.136], [3.903, 4.361, 8.216], [9.382, 4.23, 12.769], [1.005, 6.893, 8.253], [4.42, 4.039, 6.701], [9.868, 6.897, 6.251], [7.445, 6.798, 11.189], [4.737, 9.722, 12.527], [9.535, 0.22, 5.572], [8.294, 2.97, 8.201], [5.931, 2.498, 12.474], [5.891, 8.562, 12.243], [8.001, 0.454, 6.105], [0.483, 0.132, 6.307], [3.167, 1.306, 6.128], [6.786, 10.088, 5.367], [8.024, 4.979, 6.518], [3.895, 5.174, 11.958], [9.308, 2.745, 10.58], [7.0, 5.252, 18.418], [7.524, 7.674, 7.382], [7.779, 2.079, 5.926], [0.487, 0.898, 7.753], [7.009, 8.957, 9.742], [5.948, 0.314, 17.391], [7.997, 10.326, 7.634], [5.934, 3.531, 6.908], [3.774, 6.914, 6.338], [7.918, 2.943, 9.776], [2.483, 2.546, 11.193], [0.638, 9.668, 11.973], [7.532, 3.424, 6.85], [5.508, 5.15, 11.907], [3.947, 5.738, 9.089], [5.308, 9.598, 5.977], [4.627, 8.132, 5.626], [0.841, 7.464, 6.729], [4.285, 0.281, 5.56], [7.431, 4.402, 10.247], [5.096, 0.281, 11.363], [8.529, 9.032, 11.903], [5.436, 1.853, 11.111], [4.343, 5.45, 5.874], [10.426, 6.432, 9.442], [6.497, 5.587, 10.701], [3.985, 8.498, 17.302], [3.602, 6.278, 13.104], [1.049, 3.163, 11.892], [3.181, 5.62, 10.518], [4.062, 2.525, 10.545], [1.712, 0.873, 5.495], [10.176, 3.885, 11.41], [3.256, 3.773, 12.462], [3.796, 3.146, 23.626], [8.597, 10.081, 21.369], [1.293, 5.486, 14.377], [8.997, 8.393, 25.581], [1.837, 7.145, 13.592], [10.293, 3.142, 25.209], [2.382, 8.394, 24.108], [5.045, 3.142, 25.211], [6.517, 10.142, 23.819], [4.052, 10.318, 21.501], [6.956, 5.323, 14.787], [9.046, 6.641, 23.623], [10.113, 10.173, 17.873], [8.996, 1.395, 25.581], [10.293, 6.641, 25.209], [10.295, 10.141, 25.21], [7.63, 1.392, 24.105], [9.578, 6.816, 18.193], [9.742, 3.326, 15.716], [8.713, 6.435, 21.459], [1.961, 1.872, 15.178], [9.045, 10.141, 23.624], [3.748, 8.395, 25.584], [4.15, 3.355, 21.564], [8.586, 1.076, 17.811], [3.747, 4.899, 25.585], [2.381, 4.895, 24.109], [1.312, 8.562, 20.301], [5.777, 6.111, 17.785], [0.938, 4.892, 25.631], [3.747, 1.395, 25.584], [8.997, 4.894, 25.582], [1.268, 6.644, 23.82], [2.474, 8.423, 22.015], [9.047, 3.142, 23.623], [6.19, 8.391, 25.629], [8.164, 1.451, 21.974], [6.519, 3.142, 23.82], [8.462, 3.031, 19.696], [5.045, 10.141, 25.21], [1.319, 4.879, 20.364], [10.214, 7.235, 20.272], [6.189, 1.392, 25.632], [7.955, 8.269, 21.99], [1.268, 3.142, 23.822], [1.268, 10.144, 23.821], [7.632, 4.892, 24.106], [4.601, 2.886, 15.725], [2.38, 1.393, 24.11], [3.922, 6.736, 21.495], [5.047, 5.098, 21.239], [7.63, 8.393, 24.106], [2.131, 1.647, 19.641], [10.349, 10.019, 20.423], [3.02, 3.603, 19.862], [3.796, 10.143, 23.626], [5.044, 6.641, 25.209], [6.517, 6.642, 23.819], [3.797, 6.645, 23.625], [0.747, 1.356, 18.253], [7.197, 10.146, 20.041], [0.939, 8.392, 25.633], [10.262, 5.045, 21.61], [2.71, 1.486, 21.893], [9.215, 3.221, 21.475], [2.617, 4.904, 22.045], [7.81, 4.73, 22.007], [0.939, 1.391, 25.633], [2.501, 6.693, 20.004], [6.189, 4.891, 25.631], [2.72, 10.176, 20.002], [8.372, 5.208, 17.492], [7.703, 6.206, 19.628], [8.702, 8.65, 18.053], [7.673, 10.241, 16.036], [10.453, 6.84, 16.481], [0.582, 2.906, 20.485], [10.388, 7.437, 13.004], [6.793, 1.56, 19.09], [5.078, 1.552, 20.938], [0.431, 5.099, 18.59], [4.249, 3.826, 17.703], [2.399, 8.155, 15.08], [3.469, 1.777, 18.159], [6.298, 3.771, 18.555], [6.64, 3.026, 14.43], [10.313, 1.558, 14.342], [3.267, 5.283, 16.442], [8.012, 1.201, 14.54], [4.874, 8.465, 20.981], [2.216, 7.179, 16.994], [2.421, 1.091, 12.008], [3.734, 0.39, 16.161], [0.995, 8.591, 18.313], [5.961, 8.538, 18.443], [10.03, 10.24, 15.948], [9.345, 5.502, 14.778], [2.728, 3.789, 14.719], [4.733, 10.139, 14.067], [9.775, 3.13, 17.892], [6.718, 8.308, 16.071], [5.374, 6.838, 15.288]]}, "structure_after_r2SCAN": {"cell_angstrom": [10.5, 10.5, 31.0], "elements": "O Si O Si O O O O O O Si O Si O O O O Si O Si O O O Si O O Si O O O O Si Si Si O O Si O Si O O O O O O O Si Si Si O Si O Si Si O Si O O O O Si O Si Si O O O O O O Si O O Hf O O Hf Hf Hf Hf O Hf O O Hf O Hf Hf Hf Hf O Hf O O O Hf O O Hf Hf O O O O O O O O O O O Hf Hf O O O O O Hf O Hf Hf O Hf Hf O O O Hf O O O O O O O Hf O O O O O O O O O Sm O O O Sm O O Sm O O O Pm Pm O O O Sm O Pm O Pm O Pm Sm O Sm O Pm", "tags": "011100111010010010100100011001100000111000110001110100000111101111111011211212222112122221111221122112222122121211212221211211122221121111121211111111111111111111111111111111", "positions_angstrom": [[3.092, 1.121, 7.733], [10.018, 8.46, 11.773], [5.513, 6.002, 9.521], [7.172, 8.333, 11.212], [2.183, 6.984, 5.941], [3.866, 6.94, 7.982], [1.708, 2.267, 9.689], [10.281, 7.74, 10.354], [3.164, 9.087, 11.972], [9.058, 6.115, 8.651], [2.069, 10.16, 11.316], [5.565, 9.463, 7.574], [1.804, 0.98, 8.698], [0.195, 5.098, 10.346], [3.583, 2.873, 5.919], [0.832, 9.074, 6.58], [6.649, 1.845, 9.878], [8.568, 6.41, 7.14], [1.999, 10.183, 9.701], [7.041, 9.083, 8.136], [3.903, 4.361, 8.216], [9.377, 4.341, 12.656], [1.005, 6.893, 8.253], [4.42, 4.039, 6.701], [9.868, 6.897, 6.251], [7.446, 6.741, 11.172], [4.735, 9.707, 12.35], [9.535, 0.22, 5.572], [8.294, 2.97, 8.201], [5.936, 2.228, 12.337], [5.845, 8.498, 12.134], [8.001, 0.454, 6.105], [0.483, 0.132, 6.307], [3.167, 1.306, 6.128], [6.786, 10.088, 5.367], [8.024, 4.979, 6.518], [3.884, 5.229, 11.918], [9.276, 2.688, 10.582], [7.288, 5.491, 17.95], [7.524, 7.674, 7.382], [7.779, 2.079, 5.926], [0.487, 0.898, 7.753], [7.036, 8.931, 9.728], [6.032, 0.503, 17.034], [7.997, 10.326, 7.634], [5.934, 3.531, 6.908], [3.774, 6.914, 6.338], [7.894, 2.877, 9.755], [2.482, 2.552, 11.163], [0.615, 9.683, 11.916], [7.532, 3.424, 6.85], [5.503, 5.022, 11.884], [3.947, 5.738, 9.089], [5.308, 9.598, 5.977], [4.627, 8.132, 5.626], [0.841, 7.464, 6.729], [4.285, 0.281, 5.56], [7.409, 4.328, 10.256], [4.992, 0.159, 11.072], [8.495, 9.015, 11.894], [5.394, 1.742, 10.948], [4.343, 5.45, 5.874], [10.432, 6.416, 9.425], [6.498, 5.53, 10.689], [4.11, 8.74, 17.004], [3.713, 6.402, 13.0], [0.98, 3.078, 11.905], [3.166, 5.688, 10.497], [4.04, 2.511, 10.479], [1.712, 0.873, 5.495], [10.156, 3.874, 11.343], [3.17, 3.833, 12.336], [4.013, 3.328, 23.215], [8.752, 10.253, 20.974], [1.479, 5.844, 14.27], [9.214, 8.574, 25.169], [1.96, 7.455, 13.376], [10.511, 3.323, 24.798], [2.599, 8.576, 23.697], [5.263, 3.324, 24.799], [6.734, 10.324, 23.407], [4.225, 10.464, 21.084], [7.184, 5.627, 14.474], [9.263, 6.823, 23.212], [10.168, 10.312, 17.304], [9.214, 1.576, 25.169], [10.51, 6.823, 24.797], [10.512, 10.322, 24.798], [7.848, 1.574, 23.694], [9.783, 7.085, 17.842], [10.651, 3.651, 15.371], [8.929, 6.621, 21.061], [2.127, 1.694, 14.891], [9.263, 10.322, 23.212], [3.965, 8.576, 25.173], [4.302, 3.531, 21.146], [8.744, 1.264, 17.364], [3.964, 5.08, 25.173], [2.598, 5.077, 23.698], [1.472, 8.8, 19.918], [6.078, 6.408, 17.384], [1.155, 5.074, 25.22], [3.964, 1.577, 25.172], [9.214, 5.075, 25.17], [1.486, 6.826, 23.408], [2.699, 8.629, 21.611], [9.264, 3.324, 23.211], [6.407, 8.573, 25.217], [8.335, 1.636, 21.559], [6.736, 3.323, 23.409], [8.635, 3.24, 19.325], [5.262, 10.323, 24.798], [1.535, 5.097, 19.944], [10.436, 7.432, 19.953], [6.406, 1.573, 25.22], [8.147, 8.436, 21.602], [1.485, 3.324, 23.41], [1.485, 10.326, 23.409], [7.849, 5.074, 23.694], [4.8, 3.139, 15.298], [2.598, 1.575, 23.698], [4.126, 6.931, 21.06], [5.212, 5.262, 20.78], [7.848, 8.574, 23.694], [2.29, 1.781, 19.202], [10.553, 10.215, 20.182], [3.181, 3.762, 19.464], [4.013, 10.325, 23.214], [5.262, 6.823, 24.798], [6.734, 6.823, 23.407], [4.014, 6.826, 23.213], [0.902, 1.356, 17.858], [7.349, 10.267, 19.649], [1.156, 8.574, 25.221], [10.47, 5.205, 21.188], [2.871, 1.657, 21.495], [9.409, 3.406, 21.062], [2.806, 5.094, 21.636], [8.022, 4.913, 21.604], [1.156, 1.573, 25.222], [2.713, 6.895, 19.593], [6.406, 5.072, 25.22], [2.904, 10.342, 19.584], [8.659, 5.4, 17.028], [8.008, 6.369, 19.192], [8.795, 8.847, 17.72], [7.631, 10.628, 15.449], [10.515, 7.197, 16.084], [0.727, 3.129, 19.904], [10.397, 7.471, 12.97], [6.937, 1.752, 18.732], [5.22, 1.727, 20.538], [0.745, 5.439, 18.145], [4.514, 4.004, 17.346], [2.509, 8.527, 14.81], [3.558, 1.936, 17.714], [6.6, 4.027, 18.095], [6.649, 3.466, 13.934], [10.504, 1.792, 14.024], [3.588, 5.526, 16.094], [8.233, 1.986, 14.387], [5.072, 8.645, 20.541], [2.366, 7.311, 16.694], [2.422, 1.086, 11.964], [3.815, 0.371, 15.841], [1.035, 8.781, 17.958], [6.184, 8.797, 17.955], [9.995, 10.417, 15.385], [9.59, 5.672, 14.582], [2.601, 3.862, 14.643], [4.86, 10.206, 13.848], [10.076, 3.294, 17.558], [6.794, 8.575, 15.701], [5.548, 6.974, 15.025]]}, "notes_on_the_results": {"known_limit": "Where our DFT code holds a lanthanide's 4f shell in the core, it uses pslibrary's PAW files with an added f projector. That projector was set by agreement with VASP, so a repeat in VASP isn't wholly independent. "}, "run_times": ["melt and quench of 2 cells with the learned potential PET-MAD, 64 runs (174 atoms): 3,325 to 5,804 s each on 4 vCPUs (AMD EPYC, Intel Xeon).", "r²SCAN relaxation in our DFT code, 128 runs (174 atoms): 193 to 1,130 s each on 16 vCPUs (AMD EPYC, Intel Xeon).", "HSE06 single point in our DFT code, 4 runs (174 atoms): 570 to 1,102 s each on 16 vCPUs (AMD EPYC, Intel Xeon)."]}